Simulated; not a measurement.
{"subject": "Segregation of B as an interstitial to the (114)[1-10] symmetric tilt boundary of MoSi2 (C11b)", "series": ["Guests as interstitials at the (114)[1-10] symmetric tilt boundary of MoSi2 (C11b), in which the guest changes", "B as an interstitial at the grain boundaries of MoSi2 (C11b), in which the boundary changes"], "method": "Plane-wave PAW r²SCAN, at a cutoff of 450 eV, with no spin–orbit coupling, zero-point energy or entropy. The periodic cell has 144 sites and one guest for every 0.81 nm² of the boundary, 9.1 Å from its images. Its size is fixed, and its second boundary, whose atoms are held, is 12.0 Å away. The learned potential PET-MAD proposed forms at the boundary from 66 starts. r²SCAN relaxed 6 of those forms, mostly the likeliest to be lowest. The perfect crystal, in a cell of 81 sites, was searched likewise. The potential also started the guest on the host's sites, with that atom pushed into a hole or onto the face, and in further holes. Forms that DFT found lower from those are included. Throughout, the perfect crystal included, the guest is an added atom. It may prefer another sort of site, which isn't compared here. A guest beside a vacancy wasn't tried, and a large one may lie lower there. Relaxations ran to 0.015 eV/Å, looser than the program's default, on 4 k-points with a Gaussian smearing of 0.25 eV. Each energy is a single point on 29 k-points, at a smearing of 0.15 eV, with a search for lower electronic states, extrapolated to no smearing. In those the program solves a few k-points and interpolates to the rest, which isn't its default, and the search's trials take a coarser mesh. The other cells' meshes are about as dense. The other methods are such single points on r²SCAN's lowest structures, scaled to their own volume of MoSi2: PBEsol (300 eV, lengths × 0.9978) and RPBE (300 eV, lengths × 1.0101). Neighbours are an element's atoms up to 1.25 times as far as its nearest. A segregation energy is a form's energy less that of the guest's lowest form in the perfect crystal, so a negative one means that the boundary binds it. The perfect crystal's lowest form was also relaxed in r²SCAN in a cell of 432 sites. That changes its lowest energy by -0.38 eV in r²SCAN, -0.33 eV in PBEsol and -0.31 eV in RPBE, and the segregation energies count from there. Whether the guest would dissolve or precipitate isn't tested.", "known_errors": "In our tests on 6 cases in conducting compounds, twice the area moved the lowest segregation energy by 0.03 eV on average (3% of the mean size, and at most 0.05 eV), and the change in the work of separation by 0.02 eV on average (2% of the mean size, and at most 0.03 eV). Harder searches on other potentials found a form over 0.05 eV lower, in the bulk or at the boundary, in 1 of 20 random cases, and on the faces in 1 of 20. The wider cells were of NiAl, RuAl and TiN, the searches were in those, ZrN and TaN, and neither had a silicide or an antisite. An added guest in a conducting compound has many forms. In MoSi2 and WSi2 a defect's energy can converge slowly with the cell's size. So a weak binding's sign may differ at a lower coverage. ", "lab_check": "Too few measurements could be compared to pass or fail our segregation energies in conducting compounds. Against the only one, a loosely measured free energy in NiAl, r²SCAN bound the guest too strongly, by 438% of the measured size.", "clean_boundary": {"method": "r²SCAN", "crystal": "C11b", "disorientation_deg": 81.73, "energy_J_m2": 1.927, "excess_volume_A": 0.18, "work_of_separation_J_m2": 3.55, "roomiest_hole_radius_A": 2.0, "roomiest_hole_radius_in_the_bulk_A": 1.73, "repeat_in_coincidence_cells": 1, "found_by": "A search of 1,201 trials on interatomic potentials, ranked by the learned PET-MAD, varied the grains' slide, the boundary's number of atoms and its repeat, at the crystal's composition. r²SCAN relaxed the lowest candidates, and this is the lowest of those that ended soundly, or the simplest that ties with it."}, "in_the_perfect_crystal": [{"form": "interstitial", "r²SCAN": {"nearest_site_of_the_clean_cell_A": 1.73, "guest_to_neighbours_A": {"Si": [1.99, 1.99, 1.99, 1.99], "Mo": [2.49, 2.49, 2.49, 2.49]}, "guest_Voronoi_volume_A3": 8.9, "largest_move_of_the_host_A": 0.26, "guest_Bader_charge_e": -2.36}}], "at_the_boundary": [{"form": "interstitial, 0.7 Å from the plane", "such_places_per_nm2": 3.69, "r²SCAN": {"nearest_site_of_the_clean_cell_A": 1.76, "guest_to_neighbours_A": {"Si": [1.97, 2.08, 2.08], "Mo": [2.26, 2.27, 2.35, 2.66]}, "guest_Voronoi_volume_A3": 10.3, "largest_move_of_the_host_A": 0.25, "guest_Bader_charge_e": -1.65, "segregation_energy_eV": -1.37}}, {"form": "interstitial, 0.4 Å from the plane", "such_places_per_nm2": 3.69, "r²SCAN": {"nearest_site_of_the_clean_cell_A": 1.81, "guest_to_neighbours_A": {"Si": [2.0, 2.04, 2.12, 2.35, 2.49], "Mo": [2.31, 2.35, 2.8]}, "guest_Voronoi_volume_A3": 9.9, "largest_move_of_the_host_A": 0.23, "guest_Bader_charge_e": -1.75, "segregation_energy_eV": -1.07}}, {"form": "near a site of Si, whose atom it has pushed into a hole, 1.6 Å from the plane", "such_places_per_nm2": 3.69, "r²SCAN": {"site_without_the_guest": {"neighbours": "3 Si at a mean 2.56 Å and 5 Mo at a mean 2.65 Å", "Voronoi_volume_A3": 14.9}, "guest_to_the_pushed_atom_A": 1.97, "guest_off_that_site_A": 0.73, "guest_to_neighbours_A": {"Si": [1.97, 2.1, 2.45], "Mo": [2.22, 2.31, 2.47, 2.55]}, "guest_Voronoi_volume_A3": 11.0, "largest_move_of_the_host_but_for_the_pushed_atom_A": 0.45, "guest_Bader_charge_e": -1.24, "segregation_energy_eV": -0.7}}, {"form": "interstitial, 3.3 Å from the plane", "such_places_per_nm2": 3.69, "r²SCAN": {"nearest_site_of_the_clean_cell_A": 1.69, "guest_to_neighbours_A": {"Si": [1.98, 1.99, 2.01, 2.05], "Mo": [2.38, 2.43, 2.44, 2.56]}, "guest_Voronoi_volume_A3": 8.9, "largest_move_of_the_host_A": 0.36, "guest_Bader_charge_e": -2.2, "segregation_energy_eV": -0.59}}, {"form": "interstitial, 3.3 Å from the plane", "such_places_per_nm2": 3.69, "r²SCAN": {"nearest_site_of_the_clean_cell_A": 1.71, "guest_to_neighbours_A": {"Si": [1.99, 2.0, 2.0, 2.01], "Mo": [2.41, 2.44, 2.46, 2.53]}, "guest_Voronoi_volume_A3": 8.8, "largest_move_of_the_host_A": 0.29, "guest_Bader_charge_e": -2.25, "segregation_energy_eV": -0.51}}, {"form": "interstitial, 1.4 Å from the plane", "such_places_per_nm2": 3.69, "r²SCAN": {"nearest_site_of_the_clean_cell_A": 1.57, "guest_to_neighbours_A": {"Si": [1.99, 2.02, 2.06, 2.32], "Mo": [2.36, 2.39, 2.54]}, "guest_Voronoi_volume_A3": 10.2, "largest_move_of_the_host_A": 0.87, "guest_Bader_charge_e": -1.77, "segregation_energy_eV": -0.33}}], "lowest_form": {"segregation_energy_eV": {"r²SCAN": -1.37, "PBEsol": -1.47, "RPBE": -1.38}, "agreement": "The methods agree on the sign. In r²SCAN, PBEsol and RPBE the boundary binds the guest. They span 0.10 eV, or 7% of the largest."}, "cohesion": {"method": "The cell is parted at the weakest cut that was found for the clean boundary (others may be as weak) by 13 Å of vacuum, with a dipole correction, and relaxed. The change in the work of separation is the guest's energy on the faces less that in its lowest form at the boundary (Rice and Wang's measure), so a positive one strengthens it and a negative one embrittles it. This is ideal brittle parting, with no plasticity, and it matters only as far as the guest gathers there. r²SCAN relaxed 5 of the potential's forms on the faces.", "lab_check": "Too few measurements could be compared to pass or fail our changes to cohesion in conducting compounds. r²SCAN had the right sign for 0 of 2 guests that mechanical tests find to strengthen NiAl's boundaries, or for 2 of 2 with the guest left where the cut finds it. No other compound was checked.", "doubts": ["Some of these results are doubtful; see the notes after them."], "with_the_guest_in_its_lowest_form_on_or_just_under_either_face": {"form": "added, 0.9 Å beneath the outermost plane of a face that ends in Mo and Si, though open to the vacuum, near a site of Si, whose atom it has pushed out", "r²SCAN": {"site_without_the_guest": {"neighbours": "4 Si at a mean 2.62 Å and 2 Mo at a mean 2.52 Å"}, "guest_to_the_pushed_atom_A": 3.82, "guest_off_that_site_A": 1.25, "guest_to_neighbours_A": {"Si": [1.94, 1.97, 2.0], "Mo": [2.42, 2.46, 2.56]}, "largest_move_of_the_host_but_for_the_pushed_atom_A": 0.22, "guest_Bader_charge_e": -2.02, "change_in_work_function_eV": 0.31, "segregation_energy_eV": -2.22}, "change_in_work_of_separation_eV_per_guest": {"r²SCAN": -0.86, "PBEsol": -0.57, "RPBE": -0.69}, "at_this_coverage": {"r²SCAN": {"J_m2": -0.17, "percent_of_the_clean_work": -4.8}}, "agreement": "The methods agree on the sign. In r²SCAN, PBEsol and RPBE it lowers the work of separation of the boundary. They span 0.29 eV, or 34% of the largest."}, "with_the_guest_left_where_that_cut_finds_it": {"form": "added, 0.3 Å beyond the outermost plane of a face that ends in Mo and Si", "r²SCAN": {"guest_to_neighbours_A": {"Si": [1.97, 2.02], "Mo": [2.19, 2.36]}, "largest_move_of_the_host_A": 0.55, "guest_Bader_charge_e": -1.42, "change_in_work_function_eV": 0.46, "segregation_energy_eV": -1.81}, "change_in_work_of_separation_eV_per_guest": {"r²SCAN": -0.44, "PBEsol": -0.3, "RPBE": -0.42}, "at_this_coverage": {"r²SCAN": {"J_m2": -0.09, "percent_of_the_clean_work": -2.4}}, "agreement": "The methods agree on the sign. In r²SCAN, PBEsol and RPBE it lowers the work of this parting, which isn't the easiest. They span 0.14 eV, or 32% of the largest."}, "notes_on_the_results": {"doubts": ["In r²SCAN, on the faces, the cell without the guest is magnetic, which may be an artefact.", "So its faces are metastable, and the value of a guest that disturbs them is unsure by up to about 0.4 eV."]}}, "structure": {"about": "The lowest form at the boundary, relaxed in r²SCAN, in Å, from the guest outwards. The boundary is normal to z.", "cell": [[6.792, -5.982, 0.0], [6.792, 5.982, 0.0], [0.0, 0.0, 24.034]], "atoms": "B 0.00 0.00 0.00; Si -0.62 -0.07 1.87; Si 0.02 1.47 -1.48; Si 1.43 -1.09 1.06; Mo -0.02 -1.13 -1.96; Mo -2.14 0.58 -0.50; Mo 2.22 0.61 -0.49; Mo -0.27 2.38 1.14; Si -0.18 -2.91 -0.07; Si 2.27 -1.97 -1.00; Si -2.25 -1.99 -1.03; Mo 1.79 0.70 2.81; Si -3.25 -1.12 0.91; Si -0.40 -2.81 2.34; Si 2.27 -0.27 -2.91; Si 2.08 3.06 -0.06; Si -2.28 -0.27 -2.92; Si -2.49 3.01 -0.06; Mo -2.75 0.70 2.75; Si 0.00 0.58 -3.93; Si -2.28 2.27 -2.45; Si -0.45 1.56 3.72; Si 2.28 2.28 -2.46; Si 0.04 4.05 -1.01; Mo 1.94 -3.51 1.19; Si 1.87 -1.88 3.29; Si 3.92 -0.01 1.68; Mo -0.44 -1.02 4.19; Si 1.85 3.19 2.33; Si 0.00 -3.71 -2.45; Mo -2.50 -3.53 1.14; Si -2.68 -1.87 3.23; Mo 0.00 3.15 -3.41; Si -2.70 3.21 2.33; Si -0.01 -2.00 -4.40; Si -4.54 1.37 -1.32; Si 4.55 1.37 -1.34; Mo 2.25 -2.85 -3.40; Mo -2.26 -2.85 -3.41; Si -1.04 4.82 0.91; Mo 4.51 -1.14 -1.94; Mo -4.53 -1.13 -1.95; Si -0.40 4.11 3.22; Mo 0.03 -5.36 -0.44; Si -5.14 -0.04 1.66; Si 1.83 -0.16 5.20; Mo 2.26 1.43 -4.89; Mo -2.26 1.43 -4.89; Si 1.83 2.39 4.74; Si 4.09 1.53 3.70; Si -2.71 -0.17 5.17; Si -2.71 2.39 4.73; Mo 4.10 -1.02 4.20; Si 2.26 -1.14 -5.39; Si -2.27 -1.14 -5.39; Si -0.44 -3.60 4.73; Mo -0.48 -5.29 2.74; Si 4.53 0.59 -3.89; Si -4.53 0.59 -3.89; Si -0.44 0.70 6.20; Si 0.00 2.28 -5.86; Mo 0.00 -0.28 -6.37; Si -4.99 1.52 3.70; Si -0.01 5.73 -2.88; Mo -0.45 3.26 5.67; Mo 1.82 -2.73 5.68; Mo -4.97 -1.02 4.18; Si 4.52 -1.98 -4.35; Si -4.53 -1.97 -4.36; Mo 0.00 -4.55 -4.89; Mo -2.70 -2.72 5.67; Si -0.44 -1.89 6.67; Si -0.01 4.85 -5.39; Si 2.26 -3.71 -5.85; Si -2.27 -3.71 -5.86; Si -0.01 -2.85 -6.88; Si 4.09 0.70 6.19; Mo 1.82 1.54 7.15; Si 2.26 0.59 -7.31; Si -2.27 0.59 -7.31; Mo -2.71 1.54 7.15; Mo 4.52 -0.28 -6.36; Mo -4.53 -0.28 -6.36; Si 2.25 3.14 -6.87; Si -2.28 3.14 -6.87; Si -4.97 0.70 6.19; Si 1.82 -1.03 7.69; Si 1.82 4.11 6.65; Si 4.09 -1.88 6.66; Si 6.36 -0.17 5.17; Si -2.71 -1.03 7.68; Mo 2.25 -1.99 -7.84; Mo -2.28 -1.99 -7.84; Mo -0.44 -4.44 7.15; Si 0.00 1.44 -8.35; Si -0.44 2.39 8.15; Mo -0.44 -0.16 8.64; Mo -0.01 3.99 -7.84; Si -0.05 -1.15 -8.80; Si -0.01 -5.40 -7.31; Si 1.82 -3.60 8.15; Si -0.44 4.95 7.68; Si -2.71 -3.60 8.15; Mo 4.09 -0.16 8.64; Si -0.44 -2.75 9.15; Si 4.53 1.44 -8.35; Si -4.53 1.44 -8.35; Si 1.82 0.70 9.59; Mo -2.24 2.27 -9.29; Mo 2.29 2.27 -9.29; Si 1.83 3.23 9.15; Si 4.48 -1.15 -8.80; Si 2.23 -0.24 -9.70; Mo -4.96 -0.16 8.64; Si -2.30 -0.24 -9.70; Si -4.58 -1.15 -8.80; Si -2.71 0.70 9.59; Mo 0.03 -3.72 -9.29; Si -2.70 3.23 9.15; Mo 1.84 -1.87 10.09; Mo -2.69 -1.86 10.08; Si 0.16 3.00 -10.37; Si -0.44 1.61 10.69; Mo -0.17 0.53 -10.86; Mo -0.43 4.12 10.08; Si -0.44 -5.28 9.59; Si -2.10 -2.98 -10.37; Si 2.43 -2.98 -10.37; Si -0.47 -1.05 11.00; Si -0.04 5.74 -9.70; Si 0.58 -1.86 -11.11; Si 4.09 1.61 10.69; Mo 4.36 0.53 -10.86; Si 4.06 -1.05 11.00; Mo -4.70 0.53 -10.86; Si -4.96 1.61 10.69; Si -3.95 -1.86 -11.11; Mo 1.80 2.35 11.58; Si -1.69 4.12 -11.11; Mo -2.73 2.35 11.58; Si -4.99 -1.05 11.00; Si 2.04 -0.08 11.96; Mo -0.46 -3.63 11.58; Si -2.49 -0.08 11.96; Si 6.57 -0.08 11.96"}, "run_times": ["relaxations with the learned potential PET-MAD, which propose the guest's sites, 4 runs (81 to 144 atoms): 195 to 371 s each on 16 vCPUs (AMD EPYC).", "r²SCAN relaxation, 20 runs (81 to 145 atoms): 65 to 2,578 s each on 8 vCPUs (AMD EPYC, Intel Xeon).", "r²SCAN single point, with a search for lower electronic states, in the DFT code, 4 runs (81 to 82 atoms): 230 to 358 s each on 8 vCPUs (AMD EPYC).", "PBEsol stresses of the perfect crystal, for its lattice, in the DFT code (3 atoms): 20 s on 16 vCPUs (AMD EPYC).", "PBEsol single point, with a search for lower electronic states, in the DFT code, 4 runs (81 to 82 atoms): 78 to 132 s each on 8 vCPUs (AMD EPYC).", "RPBE stresses of the perfect crystal, for its lattice, in the DFT code (3 atoms): 19 s on 16 vCPUs (AMD EPYC).", "RPBE single point, with a search for lower electronic states, in the DFT code, 4 runs (81 to 82 atoms): 99 to 111 s each on 8 vCPUs (AMD EPYC).", "r²SCAN single point, with a search for lower electronic states, in the DFT code, 5 runs (144 to 433 atoms): 26 to 73 s each on one H100.", "r²SCAN single point, with a search for lower electronic states, in the DFT code, 7 runs (145 atoms): 24 to 75 s each on one H200.", "PBEsol single point, with a search for lower electronic states, in the DFT code, 4 runs (144 to 145 atoms): 14 to 22 s each on one H200.", "RPBE single point, with a search for lower electronic states, in the DFT code, 3 runs (144 to 145 atoms): 15 to 39 s each on one H200.", "RPBE single point, with a search for lower electronic states, in the DFT code, 4 runs (144 to 433 atoms): 20 to 37 s each on one H100.", "r²SCAN relaxation, in which at least one calculation stopped for want of memory, 6 runs: 1,446 to 4,770 s each on 8 vCPUs (AMD EPYC, Intel Xeon).", "r²SCAN relaxation, 2 runs (144 to 145 atoms): 33 s each on one H200.", "r²SCAN relaxation, 4 runs (144 to 433 atoms): 22 to 55 s each on one H100.", "r²SCAN relaxation (144 atoms): 1,912 s on 16 vCPUs (Intel Xeon).", "r²SCAN single point, with a search for lower electronic states, in the DFT code (145 atoms): 664 s on 32 vCPUs (Intel Xeon).", "PBEsol single point, with a search for lower electronic states, in the DFT code, 3 runs (145 to 433 atoms): 23 to 35 s each on one H100.", "rev-vdW-DF2 stresses of the perfect crystal, for its lattice, in the DFT code (3 atoms): 36 s on 16 vCPUs (Intel Xeon).", "rev-vdW-DF2 single point, with a search for lower electronic states, in the DFT code, 2 runs (81 to 82 atoms): 112 to 179 s each on 8 vCPUs (AMD EPYC, Intel Xeon).", "rev-vdW-DF2 single point, with a search for lower electronic states, in the DFT code, 2 runs (432 to 433 atoms): 22 to 34 s each on one H100."]}